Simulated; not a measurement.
{"formula": "Hf2TiRh3", "space_group": "P-3m1", "property": "optical response and colour of a metal", "method": {"name": "r²SCAN", "program": "dft", "known_error": "In our tests on 21 metals, its reflectance near 633 nm missed the measured one by 4 percentage points in the median, but by 19 to 28 in copper, TiN and AuAl₂, and in an earlier test by 38 in VN."}, "notes": ["The spectrum is that of independent particles, without local fields or spin–orbit coupling. The free electrons' damping isn't calculated, but taken as 0.1 eV. The transitions between bands are smeared by 0.1 eV, and their lifetimes, which would smooth peaks and dips, are left out.", "A reflectance is a flat surface's at normal incidence, and the colour is that of its mirror reflection in daylight. They and ε are means over polarisations. The film is free-standing and has that mean ε, and the sunlight is AM1.5G. The sphere is far smaller than the wavelength, and a value for a range is a mean over photon energy. The dip is the lowest clear local minimum from 390 to 750 nm, and its place is only rough.", "The lowest plasmon is taken as the first energy at which ε₁ rises through zero with an ε₂ under 2, or under 5 if that zero is sharp. The strongest peak of energy loss can lie far higher. Over 8 eV ε₁ often grazes zero, so the plasmon can be many eV wide, and another zero could have counted. Its energy hasn't been tested against measurement."], "caution": "The crystal's structure or ground state is in some doubt; see the notes after the results.", "structure": {"cell": {"a": 4.528, "c": 5.557}, "sites": [["Hf", "2d", "1/3", "2/3", 0.3257], ["Ti", "1a", 0, 0, 0], ["Rh", "1b", 0, 0, 0.5], ["Rh", "2d", "1/3", "2/3", 0.8357]], "relaxed_in": "r²SCAN", "starting_structure": "a calculated one from the Alexandria database"}, "values": {"unscreened_plasma_energy_of_free_electrons_eV": 6.01, "least_unscreened_plasma_energy_over_polarisations_eV": 5.93, "polarisation_of_plasmon_and_onset": "none, as they are those of the mean ε", "lowest_plasmon_eV": 12.12, "interband_onset_eV": null, "reflectance_percent": {"450 nm": 36, "550 nm": 32, "633 nm": 41, "650 nm": 46}, "permittivity_at_633_nm": {"ε1": -1.3, "ε2": 7.4}, "dip_in_reflectance": {"wavelength_nm": 560, "reflectance_percent": 32}, "interband_ε2": {"0.5 eV": 47, "0.75 eV": 27, "1 eV": 16, "1.25 eV": 11, "1.5 eV": 9.6, "2 eV": 6.8, "3 eV": 12, "5 eV": 13}, "plasmonic_quality_−ε1/ε2_at_633_nm": 0.18, "colour_CIELAB": {"L*": 65, "a*": 7, "b*": -3, "C*": 8}, "sunlight_absorbed_by_an_opaque_piece_percent": 41, "daylight_through_a_10_nm_film_percent": 48, "width_of_hyperbolic_range_eV": 0.0, "absorption_of_a_small_sphere_in_water_um2_per_um3": {"400 to 700 nm": 17, "700 to 1350 nm": 7.4}, "mean_interband_ε2_from_800_to_2500_nm": 20}, "ground_state": {"method": "r²SCAN", "program": "dft", "energy_above_hull_meV_per_atom": 92, "magnetic_order": "none"}, "notes_on_the_results": {"notes": ["The free electrons' plasma energy is 6.01 eV (5.9 across c and 6.2 along c). The mean ε₁ first rises through zero at 2.03 eV, but with an ε₂ of 7.3 that is too damped to count as a plasmon. The lowest zero that is sharp, or has little loss, is the plasmon at 12.12 eV.", "Up to 8 eV, the mean ε₂ of the transitions between bands has a local peak of 20 at 3.9 eV. It is already over 1 at 0.3 eV, the lowest energy that is looked at, so no onset is given. A clear window, in which it stays under 1 just above the plasmon, is looked for only where the plasmon lies under 5 eV.", "Between 0.5 and 5 eV, a small sphere of it in water absorbs with its most prominent peak at 1.91 eV, where its cross-section for each volume is 27 μm² per μm³ and ε is −2.3 + 7.4i. By 5 eV that cross-section has risen further, to 42. The sphere's plasmon needs ε₁ near −3.5 and a small ε₂.", "From 4.21 eV to 4.70 eV, ε₁ is negative for one polarisation and positive for another. But to count as hyperbolic it has to be larger in size than ε₂ in both, and no such range is 0.05 eV wide. Within that stretch it comes nearest at 4.61 eV, where ε is −2.1 + 15i across c and 2.6 + 17i along c.", "The remaining notes are on the crystal's structure and ground state.", "The crystal lies 92 meV per atom above another structure of this formula, one built by analogy with a form of Zr₂TiRh₃, in space group Immm."]}, "run_times": {"this_property": ["r²SCAN single point with independent-particle optics (6 atoms, 800 k-points, 120 bands, k·p interpolation between the k-points): 2.7 min on 4 vCPUs (Intel Xeon)."]}}